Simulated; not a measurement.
{"formula": "Y6SeO12", "space_group": "R-3", "property": "Seebeck coefficient against doping and temperature", "of": {"carriers": "electrons"}, "method": {"name": "Boltzmann equation at a constant relaxation time, on r²SCAN's bands with spin–orbit coupling", "program": "The DFT code and BoltzTraP2 26.3.1", "known_error": "In our only tests with gaps over 1 eV in r²SCAN, on three oxides and TiCoSb, whose gaps reach 2.2 eV, it fell short of all 14 measured coefficients, typically by a third."}, "notes": ["BoltzTraP2 interpolated the bands from 134 k-points that symmetry leaves distinct, and misses further points near the edges by about 2 meV.", "Each mass is that of one parabolic band with as many electrons and the same conductivity or Seebeck coefficient.", "The values without an axis are for grains of all orientations side by side.", "While one sign of carrier conducts, the coefficient depends on how the relaxation time changes with energy, and not on its length. The second set of values has scattering in proportion to the density of states, which in doped crystals missed measurements by more, nearly always falling short, and sometimes had the wrong sign.", "The highest power factor is sought among the dopings of 10¹⁷ to 10²¹ per cm³ that give the coefficient the carriers' own sign, and leave the Fermi level within 0.5 eV of the gap.", "Doping only moves the Fermi level in the static crystal's bands, which is crude at 10²¹ per cm³. Phonon drag and polarons are left out, and whether the crystal can be so doped or so heated isn't calculated.", "The remaining notes are on the crystal's structure and ground state.", "The gap in r²SCAN is typically 20 to 30% too narrow, by our tests."], "structure": {"cell": {"a": 9.664, "c": 9.29}, "sites": [["Y", "18f", 0.045, 0.2554, 0.6456], ["Se", "3a", 0, 0, 0], ["O", "18f", 0.0337, 0.2266, 0.4033], ["O", "18f", 0.0436, 0.1772, 0.8925]], "relaxed_in": "r²SCAN", "starting_structure": "a guess, made by putting other elements into another crystal's structure, and relaxing or resizing it with learned potentials"}, "values": {"net_doping_per_cm3": [1e+18, 1e+19, 1e+20, 1e+21], "seebeck_coefficient_microvolt_per_K": {"300 K": [-501, -305, -132, -39], "600 K": [-599, -402, -213, -74], "900 K": [-656, -459, -265, -100]}, "seebeck_coefficient_with_scattering_by_density_of_states_microvolt_per_K": {"300 K": [-442, -248, -84, -2], "600 K": [-534, -337, -150, -18], "900 K": [-588, -390, -198, -42]}, "seebeck_coefficient_by_axis_microvolt_per_K": {"a": {"300 K": [-502, -307, -133, -38], "600 K": [-600, -402, -214, -71], "900 K": [-656, -458, -264, -97]}, "c": {"300 K": [-495, -300, -127, -44], "600 K": [-596, -398, -212, -83], "900 K": [-659, -461, -269, -110]}}, "conductivity_over_relaxation_time_1e18_per_ohm_m_s": {"300 K": [0.025, 0.25, 2.3, 16], "600 K": [0.022, 0.22, 2.1, 15], "900 K": [0.019, 0.19, 1.8, 14]}, "conductivity_over_relaxation_time_by_axis_1e18_per_ohm_m_s": {"a": {"300 K": [0.029, 0.29, 2.7, 19], "600 K": [0.025, 0.25, 2.4, 18], "900 K": [0.022, 0.22, 2.1, 16]}, "c": {"300 K": [0.018, 0.17, 1.6, 11], "600 K": [0.015, 0.15, 1.4, 10], "900 K": [0.013, 0.12, 1.2, 9.5]}}, "fermi_level_above_the_conduction_band_bottom_eV": {"300 K": [-0.09, -0.02, 0.06, 0.26], "600 K": [-0.23, -0.11, 0.02, 0.25], "900 K": [-0.4, -0.23, -0.04, 0.22]}, "conductivity_mass_in_electron_masses": {"300 K": [1.1, 1.1, 1.2, 1.7], "600 K": [1.3, 1.3, 1.4, 1.8], "900 K": [1.5, 1.5, 1.6, 2.0]}, "seebeck_mass_in_electron_masses": {"300 K": [1.1, 1.1, 1.1, 1.3], "600 K": [1.1, 1.1, 1.2, 1.3], "900 K": [1.2, 1.2, 1.2, 1.2]}, "highest_power_factor_over_relaxation_time_1e10_W_per_m_K2_s": {"300 K": 4.1, "600 K": 11, "900 K": 17}, "doping_at_that_power_factor_per_cm3": {"300 K": 1e+20, "600 K": 3e+20, "900 K": 4e+20}, "seebeck_coefficient_at_that_power_factor_microvolt_per_K": {"300 K": -132, "600 K": -141, "900 K": -160}, "gap_of_these_bands_eV": 2.76}, "ground_state": {"method": "r²SCAN", "program": "dft", "energy_above_hull_meV_per_atom": 8, "magnetic_order": "none"}, "notes_on_the_results": {"notes": ["The bands have a gap of 2.76 eV, against a gap of 2.76 eV without spin–orbit coupling.", "Within 0.3 eV of their bottom, the conduction bands have minima at Γ (one valley)."]}, "run_times": {"this_property": ["r²SCAN+SOC single point with band energies, 2 runs (19 atoms, 54 k-points): 29 s (bands at 32 k-points) and 65 s (bands at 138 k-points) on 16 vCPUs (Intel Xeon).", "BoltzTraP2, band interpolation and Boltzmann transport (19 atoms, 14 bands, 134 irreducible k-points): 3 s on 4 vCPUs (AMD EPYC).", "BoltzTraP2, band interpolation and search for valleys (19 atoms, 14 bands, 134 irreducible k-points): 2 s on 4 vCPUs (AMD EPYC).", "Together these used 25 vCPU-minutes."]}}